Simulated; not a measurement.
{"formula": "ZrWMoO8", "space_group": "P3m1", "property": "surface energy and band edges", "of": {"face": "(0 0 0 1)", "terminations": ["O, with Mo at 1.70 Å beneath it as cut", "O, with W at 1.72 Å beneath it as cut"]}, "method": {"name": "r²SCAN+rVV10 on a slab", "program": "dft"}, "notes": ["The cut isn't flat, but goes round some atoms.", "The cut breaks no bond between nearest neighbours.", "The slab's two sides differ, so its energy and stress are their means, and any pair of numbers is in the order of the terminations.", "The slab is bare and stoichiometric. A learned potential (PET-OMat) chose its cut.", "The values leave out spin–orbit coupling.", "The remaining notes are on the crystal's structure and ground state.", "In a wide-gap oxide of Ti, V, Nb, Ta, Mo or W, the gap in r²SCAN+rVV10 is typically 0 to 15% below the measured edge of absorption, by our tests."], "caution": "Some of these results are doubtful; see the notes after them.", "structure": {"cell": {"a": 5.938, "c": 5.476}, "sites": [["Zr", "1a", 0, 0, 0], ["W", "1b", "1/3", "2/3", 0.3131], ["Mo", "1c", "2/3", "1/3", 0.689], ["O", "1b", "1/3", "2/3", 0.6272], ["O", "1c", "2/3", "1/3", 0.3783], ["O", "3d", 0.1671, 0.8329, 0.2132], ["O", "3d", 0.832, 0.168, 0.7893]], "relaxed_in": "r²SCAN+rVV10", "starting_structure": "a calculated one from the Materials Project", "slab": {"atoms": 33, "thickness_A": 16.4, "surface_cell": {"a": 5.94, "b": 5.94, "gamma": 120.0}}}, "values": {"mean_surface_energy_J_per_m2": null, "ionisation_energy_eV": null, "electron_affinity_eV": null}, "ground_state": {"method": "r²SCAN+rVV10", "program": "dft", "energy_above_hull_meV_per_atom": 58, "magnetic_order": "none"}, "notes_on_the_results": {"notes": ["As cut, the slab has an electric field inside, from a polar cut or from charge that passes between its sides, and it wasn't relaxed. Another termination of this face needn't have one. Such a field tilts a slab's levels, and makes its energy depend on its thickness. So its figures are unreliable, and none is given as a value.", "The remaining notes are on the crystal's structure and ground state.", "The crystal's relaxation moved far from the starting structure.", "Another structure of this formula, one from the Materials Project in space group R3, lies 19 meV per atom below the crystal."], "on_the_method": {"known_error": "None applies, since it gives no value."}}, "run_times": {"this_property": ["The learned potential PET-OMat, first guess at the structure, which DFT may not use (11 atoms): 9 s on 4 vCPUs (Intel Xeon).", "The learned potential PET-OMat, screening and relaxations of candidate slabs (at most 128 atoms, 12 faces): 5.7 min on 16 vCPUs (Intel Xeon).", "r²SCAN+rVV10 single point, 2 runs: 7 s (11 atoms, 80 k-points) and 25 s (33 atoms, 16 k-points, cell with vacuum) on 4 vCPUs (AMD EPYC).", "r²SCAN+rVV10 single point with band energies (11 atoms, 48 k-points, bands at 1 k-point): 7 s on 4 vCPUs (AMD EPYC).", "HSE06 single point with band energies (11 atoms, 48 k-points, bands at 1 k-point): 24 s on 16 vCPUs (AMD EPYC).", "Together these used 1.7 vCPU-hours."]}}